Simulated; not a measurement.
{"formula": "Na2FeN2", "space_group": "Ibam", "property": "relaxed structure and formation energy", "method": {"name": "r²SCAN", "program": "dft", "known_error": "On magnetic metals in our tests, it missed measured formation enthalpies by 0.08 eV per atom and volumes by 2% on average. Its competing phases and elements may have used any of our builds. Put on one zero, their energies agreed within 0.13 meV per atom in nine of ten, but about one magnetic run in fifty ended in another state."}, "notes": ["A learned potential took the relaxation's first steps, and DFT finished it. No distortion of lower symmetry was looked for, except any that an order of spins or orbitals brings, so the crystal may be unstable against one.", "The hull is built from a list of measured and predicted phases of these elements, in the same method. Most of those were relaxed by a learned potential and then loosely by DFT, which in a few left the potential's cell as it was.", "In our tests the cohesive energies of 22 transition metals missed by 0.4 eV per atom on average, and a compound carries its elements' errors in proportion.", "The formation energy is relative to bcc Na, ferromagnetic bcc Fe and N₂ molecules.", "Our list of phases has no other structure of this formula, so none was compared.", "r²SCAN can give a metal moments that are too large, or that the real one lacks, and can choose the wrong order."], "caution": "Some of these results are doubtful; see the notes after them.", "values": {"formation_energy_eV_per_atom": -0.174, "energy_above_hull_meV_per_atom": 0, "cohesive_energy_eV_per_atom": 3.45, "band_gap_eV": 0.0, "states_at_fermi_level_per_eV_per_atom": 0.09, "unenhanced_sommerfeld_coefficient_mJ_per_K2_per_mol_of_atoms": 0.22, "density_g_per_cm3": 3.34, "volume_Å3_per_atom": 12.92, "magnetic_order": "antiferromagnetic", "kind_of_order_is_decided_in_this_method": true, "net_moment_μB_per_formula_unit": 0.0, "dimensions_of_bonding": 3, "is_polar": false, "nearest_neighbours_Å": {"Fe–N": 1.86, "Na–N": 2.4}, "neighbours": {"Na": "5 N at 2.40 to 2.74 Å [distorted NaN₅ square pyramid]", "Fe": "4 N at 1.86 Å and 2 Fe at 2.46 Å [FeN₄, with angles of 97, 104 and 129°]", "N": "2 Fe at 1.86 Å (83° apart) and 5 Na at 2.40 to 2.74 Å"}, "shortest_distances_of_other_pairs_Å": {"Na–Na": 2.81, "Na–Fe": 2.88}, "lowest_mixture_of_other_formulas": [{"formula": "NaFeN", "space_group": "P2_1/c", "share_of_atoms": 0.6, "formation_energy_eV_per_atom": -0.216, "structure_is_from": "Alexandria"}, {"formula": "NaN2", "space_group": "P4/mmm", "share_of_atoms": 0.3, "formation_energy_eV_per_atom": -0.142, "structure_is_from": "OQMD"}, {"formula": "Na", "share_of_atoms": 0.1}], "energy_above_that_mixture_meV_per_atom": -2}, "structure": {"cell": {"a": 5.753, "b": 9.131, "c": 4.918}, "sites": [["Na", "8j", 0.1183, 0.3458, 0], ["Fe", "4a", 0, 0, 0.25], ["N", "8j", 0.198, 0.0876, 0]], "relaxed_in": "r²SCAN", "before_relaxation": {"source": "a calculated one, made by putting other elements into a structure from the Materials Project or the Crystallography Open Database and relaxing it with the learned potential PET-OMat", "space_group": "Ibam", "cell": {"a": 5.577, "b": 9.64, "c": 4.774}, "sites": [["Na", "8j", 0.1284, 0.3446, 0], ["Fe", "4a", 0, 0, 0.25], ["N", "8j", 0.1868, 0.0965, 0]]}}, "notes_on_the_results": {"notes": ["The states at the Fermi level are averaged over about 0.1 eV. Its bands overlap so little that this average may be what gives it most of them, so they and the Sommerfeld coefficient are only rough.", "Through its 5 N, Na shares edges with 7 Na and 2 Fe, and corners with 6 Na (Na–N–Na 87 to 165°) and 6 Fe. Through its 4 N, Fe shares edges with 4 Na and 2 Fe, and corners with 12 Na.", "Any gap is under 0.05 eV, as the valence and conduction bands touch or nearly do.", "Its bands, in r²SCAN, touch or overlap only slightly, and that functional can close a real gap."]}, "run_times": {"relaxation_and_ground_state": ["r²SCAN single point, 11 runs (10 atoms): from 8 s (256 k-points, light settings) to 41 s (256 k-points, spin-polarised, light settings) on 4 vCPUs (Intel Xeon), summing to 3.4 min.", "r²SCAN single point, 19 runs (spin-polarised): from 4 s (20 atoms, 120 k-points, light settings) to 29 s (20 atoms, 392 k-points) on 16 vCPUs, summing to 3.3 min.", "r²SCAN relaxation, 7 runs (spin-polarised): from 12 s (10 atoms, 300 k-points, 10 steps) to 29 s (20 atoms, 175 k-points, 6 steps) on 16 vCPUs (AMD EPYC), summing to 2.4 min.", "r²SCAN single point with band energies, 2 runs (20 atoms, 480 k-points, spin-polarised): 21 s (bands at 20 k-points) and 70 s (bands at 298 k-points) on 16 vCPUs (AMD EPYC).", "Together these used 2.2 vCPU-hours."]}}